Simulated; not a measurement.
{"film": "amorphous In–Ga–Zn oxide (In:Ga:Zn = 1:3:6)", "defect": "one H in an oxygen vacancy", "method": "Plane-wave PAW DFT in VASP 6.6.1, with the potentials In_d, Ga_d_GW, Zn, O and H, at 450 eV, in a periodic amorphous cell of about 72 metal atoms, made self-consistent at the one k-point (¼, ¼, ¼). Each run begins with a rough one in PBEsol, which in a charged cell gives a BRMIX warning, as it starts from neutral atoms. Every run is a single point at a structure that r²SCAN relaxed in our DFT code, in a cell that a learned potential had quenched. A defect's structure is a minimum from a search about one site. It needn't be the lowest there, nor its charge the stable one. The cell has one defect for about 100 O, and a uniform background cancels any charge. Its O are matched to the perfect film's by the least movement, which also names any vacant site, and a distance from the defect is from the nearest of that site and its H. r²SCAN and LAK are meta-GGAs, and HSE06 is a screened hybrid. A shift is a core electron's binding energy, as XPS sees it, less its element's mean in the perfect cell. An initial-state shift has no hole, and is that of the depth of r²SCAN's 1s level, for the metals too. A shift with the hole comes from the cost in total energy of taking an electron from one atom's O 1s, In 3d, Ga 2p or Zn 2p shell and out of the cell, while the valence electrons relax, without spin, and the atoms and the other core electrons are held. That cost less the 1s level's depth is set against its mean over eight O, or two atoms of that metal, drawn at random from the perfect cell, and the difference is added to the initial-state shift. A defect's cell is aligned with the perfect one on the levels of the half of the atoms that lie furthest from the defect. The atoms described are any hydroxyl's O, the nearest metal to any H on metal and, where electrons are trapped, the nearby metal or pair of metals whose spheres gain most s electrons in r²SCAN. Beside an H, those must also match the metals that hold the electrons in our DFT code. If that leaves no O or no metal, the most changed one is added, which is that within 4 Å whose 1s level the defect moves most, up or down. In, Ga and Zn count as bonded to O within 2.65, 2.35 and 2.5 Å, and to H within 2.45, 2.2 and 2.25, and H to O within 1.3.", "film's_making": "The film is modelled by 8 cubic, periodic and stoichiometric cells of 154 atoms, with no surface and no hydrogen of their own. A learned potential cooled each from a melt, at 10 K/ps from 1,900 to 700 K, at no pressure. r²SCAN relaxed the cells to zero pressure, though a cube keeps a shear stress of about 1 GPa, and aged them: it put a vacancy (neutral, and +2) or a proton at each O, or a hydride beside each metal atom, relaxed, undid that and relaxed again, and kept any form that was over 0.04 eV lower with no O–O or metal–metal bond. A wider search can still find lower ones. A sputtered or ALD film isn't made so, and its structure may differ.", "known_errors": "An initial-state shift can have the wrong sign beside a defect: in our first 450 or so defects, r²SCAN's hole added 0.4 to 1.0 eV at a hydroxyl, and took 0.3 to 1.0 eV from a metal with trapped electrons, 0.2 ± 0.1 from a hydride's metal and 0.1 ± 0.2 from an O beside a vacancy. Beside a charged defect that was alone, with no free carriers, the shifts would be roughly 0.2 eV higher for each positive charge and lower for each negative one, which can be 100% of them, and that isn't added. The few drawn atoms leave the zero of the shifts with a hole unsure by about 0.04 eV, or 8% of a shift of 0.5 eV. In five defects' cells, a cutoff of 600 eV or four k-points moved r²SCAN's shifts by at most 0.01 eV, or 2% of their mean size. Between gases, such shifts were within about 5% of those of PySCF with all electrons, though each metal had only two or three gases. No larger cell was tried, and no second code has repeated a film.", "lab_check": "Against hydroxyls' measured O 1s shifts in eight crystalline hydroxides and oxyhydroxides, r²SCAN's were 14% (0.16 eV) off on average, mostly too small, which passes our bar of 25%. LAK's and HSE06's were 12% off. In amorphous InGaZnO₄, ZnGa₂O₄ and ZnAl₂O₄, seven separations of O 1s from a metal's line, less the same in that metal's own oxide, were 92% (0.23 eV) off in r²SCAN, which misses that bar, though the sources themselves scatter by 0.1 to 0.3 eV. The shifts of metal–metal bonds in GaSe and InSe had the right sign and were 33% too small, but are too few for a test. No shift at a vacancy or a hydride was checked.", "series": "XPS shifts: single H atoms in oxygen vacancies in amorphous In–Ga–Zn oxide (In:Ga:Zn = 1:3:6)", "cell": {"name": "cell 6, site 96", "atoms_with_no_defect": "In7 Ga21 Zn42 O84", "side_Å": 12.43, "film's_density_g/cm³": 5.44}, "charge": "+1", "hydrogen_is": "H on metal", "metals_about_the_vacant_site_in_the_perfect_film": "In3Zn", "atoms_within_4_Å_of_the_defect_or_described_below,_by_their_numbers_in_this_cell,_xyz_in_Å": "the vacant site: -0.37 -0.06 -0.36; H 153: 0.00 0.00 0.00; In 6: 0.67 -1.15 1.30; In 4: 1.82 1.10 -0.90; In 1: -0.68 0.60 -2.71; Zn 60: -2.81 0.27 -0.14; O 100: 2.53 -0.32 0.56; O 93: 0.03 2.36 -1.47; O 145: -1.95 1.63 1.05; O 126: -1.05 -2.38 1.06; O 101: 1.34 0.02 -2.58; O 79: -1.24 -1.59 -2.74; In 0: -1.24 -2.88 -0.96; O 106: -2.72 0.74 -2.22; O 103: -3.05 -1.64 -0.67; Zn 30: -1.10 3.08 0.02; O 134: 0.23 -0.52 3.26; In 5: -1.21 0.99 2.93; O 121: 0.70 2.03 2.80; O 94: 2.53 2.58 0.65; Ga 18: -3.19 -1.14 -2.47; O 77: 0.82 -3.59 -1.00; O 146: 1.39 -3.16 1.86", "atoms": [{"line": "O 1s of atom 106", "is": "the most changed O within 4 Å", "neighbours_(and_how_many_O_each_metal_has)": "Ga at 1.95 Å (5 O), In at 2.10 Å (5 O), Zn at 2.13 Å (4 O), Zn at 2.13 Å (4 O)", "from_the_defect_Å": 3.1, "in_the_perfect_film": "Ga at 1.92 Å (5 O), Zn at 2.06 Å (4 O), In at 2.12 Å (6 O), Zn at 2.25 Å (5 O)", "moved_from_there_Å": 0.07, "initial-state_shift_in_r²SCAN_eV": 0.5, "of_which_the_change_from_the_perfect_film_eV": 0.35, "shift_with_the_hole_eV": {"r²SCAN": 0.26, "LAK": 0.27, "HSE06": 0.29}}, {"line": "In 3d of atom 6", "is": "the nearest metal to an H on metal", "neighbours": "O at 2.10, 2.13, 2.17 and 2.20 Å; H at 1.87 Å; nearest metal Ga at 3.24 Å", "from_the_defect_Å": 1.86, "in_the_perfect_film": "O at 2.12, 2.12, 2.12, 2.16 and 2.23 Å; nearest metal Ga at 3.24 Å", "moved_from_there_Å": 0.16, "initial-state_shift_in_r²SCAN_eV": 0.52, "of_which_the_change_from_the_perfect_film_eV": 0.23, "shift_with_the_hole_eV": {"r²SCAN": 0.35, "LAK": 0.34, "HSE06": 0.38}}], "other_atoms_within_4_Å": {"columns": "the atom (and its neighbours), its distance from the defect in Å, its initial-state shift in r²SCAN, and the change in that from the perfect film, in eV", "rows": ["In 4 (5 O and 1 H, was 6 O) 2.30 0.21 0.19", "In 1 (5 O, was 6 O) 2.46 0.12 0.39", "Zn 60 (4 O, was 5 O) 2.47 0.48 0.28", "O 100 (In2Zn2) 2.61 0.39 -0.05", "O 93 (In2Zn2) 2.69 0.52 0.31", "O 145 (InZn3) 2.70 0.60 0.32", "O 126 (In2Zn2) 2.80 -0.17 0.10", "O 101 (In2Zn2) 2.81 -0.30 0.23", "O 79 (In2GaZn) 2.96 0.13 0.17", "In 0 (5 O) 3.01 -0.19 -0.13", "O 103 (InGaZn2) 3.12 0.24 0.20", "Zn 30 (4 O) 3.25 0.25 0.10", "O 134 (In2Zn2) 3.31 0.34 0.00", "In 5 (5 O) 3.32 0.01 0.13", "O 121 (InGaZn) 3.53 -0.45 0.05", "O 94 (InGa2Zn) 3.68 0.64 0.00", "Ga 18 (5 O) 3.68 0.03 0.17", "O 77 (InGaZn) 3.78 0.18 -0.07", "O 146 (InGa2Zn) 3.92 0.99 0.08"]}, "initial-state_shifts_in_r²SCAN_of_the_cell's_83_O": {"mean_change_from_the_perfect_film_of_the_13_within_4_Å_eV": 0.13, "greatest_eV": {"here": 1.2, "at_the_same_sites_in_the_perfect_film": 1.05}, "number_over_+0.8_eV": {"here": 3, "at_the_same_sites_in_the_perfect_film": 3}}, "rough_addition_to_the_shifts_beside_the_defect_if_it_were_alone,_with_no_background_or_free_carriers,_as_a_point_charge_in_the_film's_calculated_static_permittivity_eV": 0.23, "mean_seconds_for_one_hole_on_16_vCPUs,_with_the_last_two_starting_from_r²SCAN's_orbitals": {"the start in PBEsol": 231, "r²SCAN": 336, "LAK": 471, "HSE06": 2754}, "run_times": ["r²SCAN ground state, with core levels and field gradients, in VASP, 2 runs (154 atoms): 408 to 434 s each on 16 vCPUs (AMD EPYC, Intel Xeon).", "single points with a core hole in r²SCAN, then LAK, then HSE06, in VASP, 2 runs (154 atoms): 3,646 to 3,940 s each on 16 vCPUs (Intel Xeon).", "LAK ground state, with core levels and field gradients, in VASP (154 atoms): 578 s on 16 vCPUs (AMD EPYC).", "HSE06 ground state, with core levels and field gradients, in VASP (154 atoms): 2,618 s on 16 vCPUs (AMD EPYC)."]}